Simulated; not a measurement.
{"film": "amorphous In–Ga–Zn oxide (In:Ga:Zn = 10:1:1)", "defect": "an oxygen vacancy", "method": "Plane-wave PAW DFT in VASP 6.6.1, with the potentials In_d, Ga_d_GW, Zn, O and H, at 450 eV, in a periodic amorphous cell of about 72 metal atoms, made self-consistent at the one k-point (¼, ¼, ¼). Each run begins with a rough one in PBEsol, which in a charged cell gives a BRMIX warning, as it starts from neutral atoms. Every run is a single point at a structure that r²SCAN relaxed in our DFT code, in a cell that a learned potential had quenched. A defect's structure is a minimum from a search about one site. It needn't be the lowest there, nor its charge the stable one. The cell has one defect for about 100 O, and a uniform background cancels any charge. Its O are matched to the perfect film's by the least movement, which also names any vacant site, and a distance from the defect is from the nearest of that site and its H. The O K edge is the absorption of X-rays by one O's 1s electron, in the dipole approximation, as the mean of three polarisations. The cell is made self-consistent, without spin, with a whole 1s electron or half of one taken from that O and from the cell, in the meta-GGA r²SCAN or LAK. With that density held, the empty levels are found at four special k-points. A line's energy is its level, plus the cost in total energy of the whole hole in the same functional, plus one constant for each method, which puts crystalline ZnO's highest peak at 537.6 eV, the median of seven published spectra, which span 1.1 eV. Lines are Gaussians, 1 eV wide at half height, and there are no vibrations or excitations of a second electron. Everything is for 528 to 548 eV. The edge is where the cross-section first reaches 0.25 Mb, the mean energy is weighted by it, and a peak is a maximum that stands out by 3% of the highest. An initial-state shift is the depth of r²SCAN's 1s level with no hole, less the mean in the perfect cell. For that, the levels of the half of the atoms that lie furthest from the defect are aligned with the perfect cell's. The O is the hydroxyl's, or at a vacancy the one within 4 Å whose level the vacancy changes most, up or down. It's compared with the O at the same site of the perfect film. A film's spectrum would be the mean over all its O. The initial-state shifts aren't corrected for the charged defect's periodic images or background. In, Ga and Zn count as bonded to O within 2.65, 2.35 and 2.5 Å, and to H within 2.45, 2.2 and 2.25, and H to O within 1.3.", "film's_making": "The film is modelled by 7 cubic, periodic and stoichiometric cells of 177 atoms, with no surface and no hydrogen of their own. A learned potential cooled each from a melt, at 30 K/ps from 1,900 to 700 K, at no pressure. Most compositions were cooled more slowly, but those like this one then tend to crystallise. 1 more of this film's cells was dropped for beginning to crystallise. r²SCAN relaxed the cells to zero pressure, though a cube keeps a shear stress of about 1 GPa, and aged them: it put a vacancy (neutral, and +2) or a proton at each O, or a hydride beside each metal atom, relaxed, undid that and relaxed again, and kept any form that was over 0.04 eV lower with no O–O or metal–metal bond. A wider search can still find lower ones. A sputtered or ALD film isn't made so, and its structure may differ.", "known_errors": "At three sites in r²SCAN with a whole hole, a 3×3×3 mesh in place of the four k-points changed the cross-section by 1% on average, and moved the edge and peaks by at most 0.1 eV, though a faint peak can come or go. No larger cell was tried, and no second code has repeated a spectrum.", "lab_check": "Six measured peaks of crystalline β-Ga₂O₃, In₂O₃ and Mg(OH)₂ were compared with our nearest ones. On the scale that we had fixed beforehand, from the highest peaks of ZnO and MgO, r²SCAN's with a whole hole were 1.0 eV off on average, or 30% of the peaks' spacing, which misses our bar of 15%. That matched different peaks of MgO, so after seeing the spectra we set the scale here on ZnO alone. On it the miss is 0.5 eV (15%) with a whole hole in either functional, which is no fresh test. Half a hole does as well on the oxides, but gives no separate first peak in the hydroxide. The heights weren't checked, and we found no measured spectrum of a film like these or of a defect.", "series": "O K edges: oxygen vacancies in amorphous In–Ga–Zn oxide (In:Ga:Zn = 10:1:1)", "cell": {"name": "cell 7, site 116", "atoms_with_no_defect": "In60 Ga6 Zn6 O105", "side_Å": 13.43, "film's_density_g/cm³": 6.57}, "charge": "+2", "metals_about_the_vacant_site_in_the_perfect_film": "In3Ga", "atoms_within_4_Å_of_the_defect_or_described_below,_by_their_numbers_in_this_cell,_xyz_in_Å": "the vacant site: 0.00 0.00 0.00; Ga 62: -2.08 -0.56 -0.56; In 11: 0.01 2.15 -0.93; O 104: -1.80 1.14 -1.15; O 74: -2.02 -1.04 1.17; In 26: -0.67 -0.22 2.68; O 171: -1.50 1.47 1.84; O 86: 0.79 2.55 0.91; O 106: 1.02 -1.29 2.34; O 99: 1.14 1.21 -2.40; O 81: -1.52 -2.06 -1.47; O 78: 3.21 -2.00 -0.86; Ga 64: 2.59 -0.39 2.90", "about_this_form": ["The film doesn't go back once this defect is undone, so its changes include a lasting rearrangement."], "O": "atom 104", "is": "the most changed O within 4 Å", "neighbours_(and_how_many_O_each_metal_has)": "Ga at 1.82 Å (4 O), In at 2.08 Å (4 O), In at 2.17 Å (5 O)", "from_the_defect_Å": 2.42, "in_the_perfect_film": "Ga at 1.85 Å (5 O), In at 2.08 Å (5 O), In at 2.11 Å (5 O)", "moved_from_there_Å": 0.29, "initial-state_shift_in_r²SCAN_eV": 0.42, "of_which_the_change_from_the_perfect_film_eV": 0.6, "absorption_in_the_perfect_film": {"cross-section_in_Mb_at_every_0.5_eV_from_528_eV": {"r²SCAN, whole hole": "0.00 0.00 0.00 0.00 0.00 0.02 0.05 0.14 0.28 0.41 0.54 0.75 1.04 1.00 0.75 0.70 0.79 0.86 0.86 0.85 0.78 0.72 0.71 0.70 0.63 0.51 0.42 0.36 0.30 0.30 0.31 0.30 0.28 0.27 0.28 0.31 0.34 0.38 0.44 0.44 0.43", "r²SCAN, half a hole": "0.00 0.00 0.00 0.00 0.02 0.05 0.10 0.19 0.28 0.36 0.44 0.58 0.84 1.08 0.98 0.79 0.80 0.89 0.98 0.99 0.97 0.95 0.97 0.97 0.86 0.70 0.57 0.46 0.41 0.41 0.39 0.35 0.32 0.30 0.31 0.34 0.39 0.46 0.49 0.49 0.47", "LAK, whole hole": "0.00 0.00 0.00 0.00 0.00 0.02 0.06 0.15 0.29 0.41 0.54 0.78 1.06 0.95 0.72 0.69 0.79 0.85 0.84 0.82 0.74 0.68 0.67 0.67 0.60 0.48 0.41 0.35 0.30 0.29 0.31 0.29 0.27 0.26 0.27 0.30 0.33 0.38 0.44 0.44 0.43"}, "peaks_in_eV_(and_Mb)": {"r²SCAN, whole hole": "534.2 (1.08), 536.7 (0.87)", "r²SCAN, half a hole": "534.6 (1.09), 537.3 (1.00)", "LAK, whole hole": "534.1 (1.07), 536.5 (0.85)"}, "edge_eV": {"r²SCAN, whole hole": 531.89, "r²SCAN, half a hole": 531.85, "LAK, whole hole": 531.87}, "mean_energy_eV": {"r²SCAN, whole hole": 538.54, "r²SCAN, half a hole": 538.82, "LAK, whole hole": 538.5}}, "absorption_with_the_defect": {"cross-section_in_Mb_at_every_0.5_eV_from_528_eV": {"r²SCAN, whole hole": "0.00 0.00 0.00 0.00 0.00 0.01 0.04 0.14 0.40 0.70 0.78 0.81 0.91 0.88 0.78 0.81 0.87 0.84 0.81 0.81 0.70 0.59 0.57 0.57 0.51 0.43 0.38 0.35 0.31 0.27 0.25 0.25 0.26 0.31 0.35 0.34 0.34 0.38 0.41 0.41 0.40", "r²SCAN, half a hole": "0.00 0.00 0.00 0.00 0.01 0.02 0.07 0.18 0.38 0.58 0.65 0.70 0.78 0.87 0.93 1.00 1.05 1.01 1.06 1.03 0.87 0.79 0.79 0.76 0.66 0.58 0.51 0.46 0.39 0.33 0.30 0.30 0.33 0.37 0.37 0.36 0.40 0.44 0.45 0.43 0.42", "LAK, whole hole": "0.00 0.00 0.00 0.00 0.00 0.02 0.06 0.19 0.47 0.70 0.73 0.78 0.88 0.83 0.76 0.85 0.94 0.87 0.75 0.74 0.67 0.58 0.55 0.53 0.47 0.40 0.36 0.33 0.30 0.27 0.25 0.25 0.27 0.31 0.34 0.33 0.34 0.38 0.39 0.39 0.38"}, "peaks_in_eV_(and_Mb)": {"r²SCAN, whole hole": "534.1 (0.92), 536.1 (0.88)", "r²SCAN, half a hole": "535.9 (1.05), 537.2 (1.07)", "LAK, whole hole": "534.1 (0.88), 536.0 (0.95)"}, "edge_eV": {"r²SCAN, whole hole": 531.75, "r²SCAN, half a hole": 531.7, "LAK, whole hole": 531.62}, "mean_energy_eV": {"r²SCAN, whole hole": 538.3, "r²SCAN, half a hole": 538.54, "LAK, whole hole": 538.22}}, "change_from_the_perfect_film_eV": {"edge": {"r²SCAN, whole hole": -0.14, "r²SCAN, half a hole": -0.15, "LAK, whole hole": -0.24}, "mean energy": {"r²SCAN, whole hole": -0.24, "r²SCAN, half a hole": -0.28, "LAK, whole hole": -0.28}}, "run_times": ["r²SCAN ground state, with core levels and field gradients, in VASP, 2 runs (176 to 177 atoms): 630 to 959 s each on 16 vCPUs (AMD EPYC).", "r²SCAN single point with a core hole, and its absorption at that density, in VASP, 2 runs (176 to 177 atoms): 1,965 to 3,074 s each on 16 vCPUs (AMD EPYC).", "r²SCAN single point with half a core hole, and its absorption at that density, in VASP, 2 runs (176 to 177 atoms): 3,182 to 3,458 s each on 16 vCPUs (AMD EPYC).", "LAK single point with a core hole, and its absorption at that density, in VASP, 2 runs (176 to 177 atoms): 1,795 to 3,250 s each on 16 vCPUs (AMD EPYC).", "LAK ground state, with core levels and field gradients, in VASP, 2 runs (176 to 177 atoms): 719 to 863 s each on 16 vCPUs (AMD EPYC)."]}